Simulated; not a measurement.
{"formula": "TiNb3S6", "space_group": "P6_322", "property": "magnetic ground state among collinear orders", "method": {"name": "r²SCAN", "program": "dft", "known_error": "On metals with no moment on V to Ni or in an f shell in our tests, it told rightly whether a magnet has a net moment or is an antiferromagnet in 4 of 7, gave moments to 7 of 18 that have no magnetic order, and made weak magnets' moments several times too large. Its competing phases and elements may have used one too. Put on one zero, their energies agreed within 0.13 meV per atom in nine of ten, but about one magnetic run in fifty ended in another state."}, "notes": ["The moments are spins alone, and a site's is that within a sphere whose radius is about 0.4 of its atom's shortest bond.", "The polarisation is averaged over about 0.1 eV.", "r²SCAN can give a metal moments that are too large, or that the real one lacks, and can choose the wrong order."], "caution": "Some of these results are doubtful; see the notes after them.", "structure": {"cell": {"a": 5.794, "c": 12.528}, "sites": [["Ti", "2c", "1/3", "2/3", 0.25], ["Nb", "2a", 0, 0, 0], ["Nb", "4f", "1/3", "2/3", 0.5021], ["S", "12i", 0.0024, 0.334, 0.1255]], "relaxed_in": "r²SCAN", "starting_structure": "a calculated one from the Materials Project"}, "values": {"magnetic_order": "ferromagnetic", "kind_of_order_is_decided_in_this_method": false, "net_moment_μB_per_formula_unit": 1.0, "magnetisation_T": 0.064, "site_moments_μB": {"Ti": 0.78}, "spin_polarisation_at_fermi_level_percent": 74, "list_of_orders_from_another_structure_or_filling": [{"order": "parallel spins", "energy_meV_per_magnetic_atom": 0}, {"order": "spins opposed in none of the Ti–Ti pairs at 5.79 Å and half at 7.10 Å", "energy_meV_per_magnetic_atom": 2.1}, {"order": "spins opposed in none of the Ti–Ti pairs at 5.79 Å and all at 7.10 Å", "energy_meV_per_magnetic_atom": 4.5}, {"order": "spins opposed in 2/3 of the Ti–Ti pairs at 5.79 Å and 1/3 at 7.10 Å", "energy_meV_per_magnetic_atom": 4.9}]}, "ground_state": {"method": "r²SCAN", "program": "dft", "energy_above_hull_meV_per_atom": 0}, "notes_on_the_results": {"notes": ["By their coarse meshes of k-points, the list's energies can be several meV off.", "The runs in the list of orders had another structure, spin state or filling of the orbitals than the ground state, so their energies don't measure the coupling of its spins.", "The magnetic order is undecided, since the lowest states are too close to rank with confidence. One of them has opposed spins and no net moment, and the values are for another.", "This is the lowest state found from 14 collinear starts. The list's distances and energies, per Ti, are from rougher runs with fewer k-points, on one structure close to the final one. With the two compared states relaxed and with the full k-points, the best other state lies 2.0 meV per Ti higher. The list leaves out further states, from +5.8 up.", "Parallel spins gain 84 meV per Ti on leaving the crystal's symmetry, under which the electrons share a degenerate level's orbitals equally. That comes from filling some of those orbitals rather than others, together with the distortion, and mostly from the filling if the atoms hardly move.", "It isn't a half-metal: the minority spin has a gap of 0.15 eV, but the Fermi level lies 0.20 eV below it.", "The ground state's bands, in r²SCAN, touch or overlap only slightly, and that functional can close a real gap."]}}